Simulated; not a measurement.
{"formula": "BaZnO2", "space_group": "Pna2_1", "property": "large polarons", "method": {"name": "r²SCAN, by Fröhlich's model and Feynman's solution of it, from the band masses, the Born charges and the vibrations at Γ", "program": "dft", "known_error": "In our tests on six simple semiconductors and halides, the electrons' coupling lay within 20% of the value that follows from measurements in five (listed by Devreese, arXiv:cond-mat/0004497) and was half of it in CuCl (whose measured phonon we took from memory), and holes, edges of d or f bands and compounds of Pb, Bi or Po weren't tested."}, "notes": ["Masses are in electron masses, at the polar phonons' energy from each band edge, and α is the Fröhlich coupling. The model leaves out short-range forces, which can trap a carrier whatever its α.", "Here k is in the reciprocal vectors of the cell that is given.", "The remaining notes are on the crystal's structure and ground state.", "The gap in r²SCAN is typically 20 to 30% too narrow, by our tests."], "caution": "Some of these results are doubtful; see the notes after them.", "values": {"electron_frohlich_coupling": null, "electron_polaron_binding_meV": null, "electron_polaron_mass_m_e": null, "hole_frohlich_coupling": null, "hole_polaron_binding_meV": null, "hole_polaron_mass_m_e": null, "mean_longitudinal_polar_phonon_meV": null}, "structure": {"cell": {"a": 6.34, "b": 7.34, "c": 5.863}, "sites": [["Ba", "4a", 0.1419, 0.1114, 0], ["Zn", "4a", 0.0762, 0.633, 0.0057], ["O", "4a", 0.0027, 0.4168, 0.8245], ["O", "4a", 0.1166, 0.1587, 0.4446]], "relaxed_in": "r²SCAN", "starting_structure": "a calculated one from the Alexandria database"}, "ground_state": {"method": "r²SCAN", "program": "dft", "energy_above_hull_meV_per_atom": 79, "magnetic_order": "none"}, "notes_on_the_results": {"notes": ["A vibration at Γ is too near zero to tell whether the crystal would distort. It lies at 15i cm⁻¹, and its kinetic energy is 68% Ba, 17% Zn and 15% O.", "ε∞ is 3.90. What follows is for the undistorted crystal, and leaves out any vibration that stays imaginary with the long wave's own field. By the others, 1/ε∞ − 1/ε₀, as a mean over directions, is 0.175. The longitudinal polar modes that screen most lie between 28 and 68 meV. Of all this, only ε∞ counts as a value.", "Electrons, at Γ: the conductivity mass is 0.38, and α uses ⟨√m⟩² = 0.38. Summed over the polar modes, α is 1.82, and with a mean phonon of 50 meV the length √(ħ/2mω) is 14.2 Å. The polaron is bound by 93.6 meV, and its mass is 0.53. None of these numbers for the electrons counts as a value, since the crystal may distort.", "Holes, at a point near k = (0.25, 0.5, 0.15): the conductivity mass is 3.9, and α uses ⟨√m⟩² = 4.9. Summed over the polar modes, α is 6.56, and with a mean phonon of 50 meV the length √(ħ/2mω) is 4.0 Å. The polaron is bound by 374 meV, and its mass is 120. With the band's anisotropy, the coupling is taken to add to the polaron's mass as α = 7.94 would in a round band. By direction and band, the masses run from about 2.1 to 12 or more, so one mass stands for them only roughly. The polaron's binding and mass are unsure, since so strongly coupled a carrier may well trap itself and hop, which a large polaron's model doesn't describe. None of these numbers for the holes counts as a value, since the crystal may distort.", "The remaining notes are on the crystal's structure and ground state.", "The crystal lies 79 meV per atom above another structure of this formula, a measured one (COD 1540010) in space group P3_121."]}, "run_times": {"this_property": ["r²SCAN DFPT Γ-point phonons, permittivity and Born charges with their ground state (16 atoms, 72 k-points, further k-points of its own for the field's response): 82 s on 16 vCPUs (Intel Xeon).", "r²SCAN single point with band energies, 2 runs (16 atoms, 36 k-points): 13 s (bands at 56 k-points) and 16 s (bands at 196 k-points) on 16 vCPUs.", "r²SCAN single point with band energies, 3 runs (16 atoms, 36 k-points): from 18 s (bands at 7 k-points) to 21 s (bands at 10 k-points) on 4 vCPUs (Intel Xeon), summing to 59 s.", "Together these used 34 vCPU-minutes."]}}